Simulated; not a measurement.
{"reaction": "SnCl3(NCO) → SnCl3 + NCO", "what": "Loss of NCO from trichloro(isocyanato)tin as a radical, in the gas", "ligands": {"NCO": "isocyanato"}, "about": "Each species is calculated as one uncharged molecule in vacuum, in its lowest form found, whatever its form in a real solid, liquid or vapour. Molecules are chosen to fill series, and some have never been made.", "series": ["Loss of NCO from MCl3(NCO) as a radical, in the gas", "Loss of X from SnCl3X as a radical, in the gas", "Loss of NCO from Sn(NCO)Z3 as a radical, in the gas"], "method": {"program": "The DFT code, in Gaussian basis sets, with all electrons and scalar relativity (X2C).", "structures": "Shapes, conformers and spins were searched with the learned potential OrbMol-v2. The lowest few of each spin were then relaxed in PBE0-D3(BJ), which also gave the harmonic vibrations. That used x2c-TZVPPall on C and H, and the energies' basis on other atoms.", "energies": "Single points on those structures, each with a search for lower electronic states, in x2c-TZVPPall (quadruple zeta from K on) with added diffuse functions, and with no counterpoise correction. Open shells are unrestricted, and so is a singlet where that lowers it. Each species has the spin that is lowest in ωB97M-V, which is the main method. ωB97M(2) is a double hybrid.", "CCSD(T)": "On restricted Hartree–Fock orbitals, in x2c-TZVPPall, plus MP2's change on going to x2c-QZVPPall with added diffuse functions. Hf to Hg instead have cc-pwCVTZ-PP and cc-pwCVQZ-PP, with core potentials. The valence is correlated, with any shells just under it, and the rest is frozen. It isn't extrapolated to a complete basis.", "thermal_terms": "An ideal gas at 1 bar, of rigid rotors with PBE0-D3(BJ)'s unscaled harmonic vibrations. The entropy of modes under about 100 cm⁻¹ is damped by Grimme's formula. Only one conformer counts, so entropies and free energies of floppy molecules are rough. All the methods share these terms, and the spin–orbit shift.", "charges_and_bond_orders": "Intrinsic charges and spin populations come from the DFT code's own form of intrinsic atomic orbitals, and bond orders are Wiberg–Mayer indices in similar orbitals.", "spin_orbit_coupling": "Its shift is that of self-consistent two-component PBE0, in a triple-zeta basis with spin–orbit core potentials on heavy atoms. A light degenerate radical has its first-order lowering instead, and a free F, Cl or Br atom has its hydride's shift plus that lowering (an atom's from the DFT code's built-in PBE atom)."}, "check_against_measurements": "This reaction counts as unchecked, as the check had too few cases like it. On 36 measured main-group bond enthalpies (nearly all to H, halogens or alkyls, and none of them to Ga or In), ωB97M-V is off by a mean of 10 kJ/mol (3.1%), and passes the marks that were set beforehand.", "check_of_the_search": "Of 139 random reactions that were searched again, with 2.5 times the effort and other random starts, 0 of 263 species and 2 of 32 saddles came out over 4 kJ/mol lower. The largest fall in a barrier was 41 kJ/mol (13%). The reaction enthalpies moved by a mean of 0.1 kJ/mol (0.04%). That leaves out 1 whose repeat hadn't ended.", "products_less_reactants": {"enthalpy_at_298_K_kJ_per_mol": {"ωB97M-V": 338.2, "PBE0-D3(BJ)": 331.1, "r²SCAN-D4": 320.4, "ωB97M(2)": 351.3, "CCSD(T)": 345.4}, "agreement": "The 5 values agree on its sign. They span 31 kJ/mol, or 9% of ωB97M-V's.", "its_parts_kJ_per_mol": {"ωB97M-V electronic energy": 347.4, "spin–orbit shift": -0.8, "PBE0-D3(BJ) zero-point energy": -9.6, "heating to 298 K": 1.2}, "PBE0-D3(BJ)_entropy_at_298_K_J_per_mol_K": 155, "ωB97M-V_Gibbs_energy_at_1_bar_kJ_per_mol": {"298 K": 292, "500 K": 259, "700 K": 226}, "D3(BJ)_dispersion's_part_of_PBE0's_value_kJ_per_mol": 8.4}, "the_broken_bond_in_PBE0-D3(BJ)": {"ligand": "NCO", "distances_Å": {"Sn–N": 1.987}, "bond_order": 0.71, "relaxed_force_constant_N_per_m": 291, "ligand's_intrinsic_charge_e": -0.44, "ligand's_Bader_charge_e": -0.59, "electronic_energy_to_part_the_unrelaxed_fragments_kJ_per_mol": 346, "their_relaxation_afterwards_kJ_per_mol": {"the rest": -6, "the ligand": -2}}, "ceilings_on_the_rate": {"method": "A rough ceiling, as no path was searched: the equilibrium constant, times the rate at which the two products would rejoin if every collision of hard spheres 5 Å across did so, and at most kT/h. A barrier to rejoining, a change of spin or the need to line up makes the real rate lower, perhaps by powers of ten. It's the forward rate alone, in the high-pressure limit, so a small molecule at a reactor's pressure can be far slower, and a surface far faster. The rates aren't checked against measurements, and an error of 10 kJ/mol changes one 8-fold at 300 °C. The methods share their entropies, whose error can be tenfold too, and isn't in the spread.", "200 °C": {"log10_of_the_rate_per_s": {"ωB97M-V": -19.3, "PBE0-D3(BJ)": -18.5, "r²SCAN-D4": -17.3, "ωB97M(2)": -20.7, "CCSD(T)": -20.1}, "spread_across_methods_in_powers_of_ten": 3.4, "in_ωB97M-V": {"set_by": "the products' parting", "ΔH_kJ_per_mol": 337, "log10_of_the_prefactor_of_exp(−ΔH/RT)_per_s": 17.9}}, "300 °C": {"log10_of_the_rate_per_s": {"ωB97M-V": -12.8, "PBE0-D3(BJ)": -12.1, "r²SCAN-D4": -11.1, "ωB97M(2)": -13.9, "CCSD(T)": -13.4}, "spread_across_methods_in_powers_of_ten": 2.8, "in_ωB97M-V": {"set_by": "the products' parting", "ΔH_kJ_per_mol": 336, "log10_of_the_prefactor_of_exp(−ΔH/RT)_per_s": 17.9}}, "400 °C": {"log10_of_the_rate_per_s": {"ωB97M-V": -8.2, "PBE0-D3(BJ)": -7.6, "r²SCAN-D4": -6.8, "ωB97M(2)": -9.2, "CCSD(T)": -8.7}, "spread_across_methods_in_powers_of_ten": 2.4, "in_ωB97M-V": {"set_by": "the products' parting", "ΔH_kJ_per_mol": 335, "log10_of_the_prefactor_of_exp(−ΔH/RT)_per_s": 17.8}}}, "species": [{"species": "SnCl3(NCO)", "name": "trichloro(isocyanato)tin", "formula": "CCl3NOSn", "spin": "singlet", "starts_relaxed": {"by the learned potential": 24, "by DFT, until clearly higher": 4}, "in_PBE0-D3(BJ)": {"bonds_to_the_centre": [{"ligand": "Cl", "count": 3, "distances_Å": {"Sn–Cl": 2.293}, "bond_order": 0.85, "relaxed_force_constant_N_per_m": 248, "ligand's_intrinsic_charge_e": -0.33}, {"ligand": "NCO", "count": 1, "distances_Å": {"Sn–N": 1.987}, "bond_order": 0.71, "relaxed_force_constant_N_per_m": 291, "ligand's_intrinsic_charge_e": -0.44}], "angles_degrees": {"Cl–Sn–Cl": [110], "Cl–Sn–N": [108, 109, 110]}, "centre's_charge_e": {"intrinsic": 1.42, "Bader": 2.16}, "dipole_moment_D": 0.88, "highest_filled_level_eV": -9.31, "orbital_gap_eV": 6.27, "zero_point_energy_kJ_per_mol": 44.7, "entropy_at_298_K_J_per_mol_K": 425, "strongest_harmonic_infrared_bands_[cm⁻¹,km/mol]": [[406, 132], [483, 59], [683, 28], [1429, 38], [2346, 1493]], "atoms_Å": "Sn 0.000 0.000 0.000; Cl 2.030 0.550 0.914; Cl -1.291 1.867 -0.255; Cl -1.080 -1.509 1.336; O 2.115 -1.679 -2.984; C 1.233 -1.245 -2.368; N 0.261 -0.811 -1.795"}}, {"species": "SnCl3", "name": "tin trichloride", "formula": "Cl3Sn", "spin": "doublet", "⟨S²⟩_in_ωB97M-V": 0.755, "starts_relaxed": {"by the learned potential": 16, "by DFT, until clearly higher": 3}, "in_PBE0-D3(BJ)": {"bonds_to_the_centre": [{"ligand": "Cl", "count": 3, "distances_Å": {"Sn–Cl": 2.331}, "bond_order": 0.89, "relaxed_force_constant_N_per_m": 207, "ligand's_intrinsic_charge_e": -0.33}], "angles_degrees": {"Cl–Sn–Cl": [108]}, "centre's_charge_e": {"intrinsic": 1.0, "Bader": 1.58}, "centre's_intrinsic_spin_population": 0.59, "dipole_moment_D": 1.97, "highest_filled_level_eV": -7.72, "orbital_gap_eV": 2.65, "zero_point_energy_kJ_per_mol": 8.3, "entropy_at_298_K_J_per_mol_K": 348, "strongest_harmonic_infrared_bands_[cm⁻¹,km/mol]": [[118, 6], [345, 10], [366, 146]], "atoms_Å": "Sn 0.000 0.000 0.000; Cl -1.473 1.237 1.317; Cl 0.089 1.012 -2.099; Cl 2.119 0.175 0.958"}}, {"species": "NCO", "name": "the neutral radical of the isocyanato ligand", "formula": "CNO", "smiles": "[N]=C=O", "spin": "doublet", "⟨S²⟩_in_ωB97M-V": 0.764}], "run_times": ["search over shapes, conformers and spins, with the learned potential OrbMol-v2, 3 runs (3 to 7 atoms): 10 to 31 s each on 4 vCPUs (AMD EPYC).", "PBE0-D3(BJ) relaxations and vibrations, in the DFT code, 3 runs (3 to 7 atoms): 67 to 642 s each on 4 vCPUs (AMD EPYC, Intel Xeon).", "single points in four functionals, with PBE0's charges and bond orders, in the DFT code, 3 runs (3 to 7 atoms): 20 to 127 s each on 4 vCPUs (AMD EPYC).", "PBE0 single points without and with spin–orbit coupling, in the DFT code, 3 runs (3 to 7 atoms): 14 to 43 s each on 4 vCPUs (AMD EPYC).", "CCSD(T) in a triple-zeta basis, and MP2 in a quadruple-zeta one, in the DFT code (7 atoms): 54 s on 16 vCPUs (AMD EPYC).", "CCSD(T) in a triple-zeta basis, and MP2 in a quadruple-zeta one, in the DFT code (4 atoms): 57 s on 8 vCPUs (AMD EPYC).", "CCSD(T) in a triple-zeta basis, and MP2 in a quadruple-zeta one, in the DFT code (3 atoms): 20 s on 4 vCPUs (AMD EPYC).", "PBE0-D3(BJ) single points of the two unrelaxed fragments, in the DFT code (4 atoms): 10 s on 4 vCPUs (AMD EPYC)."]}